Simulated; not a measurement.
{"formula": "Ta2MnFe3", "space_group": "R-3m", "property": "Bader charges", "method": {"name": "r²SCAN, with Bader's analysis of the density", "program": "our DFT code", "known_error": "In our tests on over 100 crystals, our DFT code's and VASP's mean charges of an element differed by 0.01 e in the median, and by about 0.3 e at most, in perchlorates, where our DFT code's match a calculation with all the electrons."}, "notes": ["A Bader charge is not an oxidation state: in a salt it's usually smaller, and in an alloy it also counts how the atoms share the space.", "Our own script averages the atoms' charges, and gives any maximum of the density on a bond between two like atoms of a non-metal or metalloid to those atoms.", "Electrons between the atoms, as in an electride, count as an atom's unless the density has a maximum there.", "The values leave out spin–orbit coupling.", "The remaining notes are on the crystal's structure and ground state.", "r²SCAN puts the magnetic metals Cr, Fe and Co too low in energy beside many of their compounds, so one that has been made can seem unstable, most of all where that element is among its competing phases.", "r²SCAN can give a metal moments that are too large, or that the real one lacks, and can choose the wrong order."], "structure": {"cell": {"a": 4.825, "c": 11.995}, "sites": [["Ta", "6c", 0, 0, 0.3754], ["Mn", "3a", 0, 0, 0], ["Fe", "9d", 0.5, 0, 0.5]], "relaxed_in": "r²SCAN", "starting_structure": "a calculated one from the Alexandria database"}, "values": {"mean_charges_e": {"Ta": 0.85, "Mn": -0.25, "Fe": -0.48}, "mean_basin_volumes_Å3": {"Ta": 15.2, "Mn": 12.3, "Fe": 12.7}}, "ground_state": {"method": "r²SCAN", "program": "our DFT code", "energy_above_hull_meV_per_atom": 18, "magnetic_order": "ferromagnetic"}, "run_times": {"this_property": ["Our DFT code, r²SCAN single point with Bader charges (6 atoms, 10×10×10 k-mesh, spin-polarised): 51 s on 4 vCPUs (AMD EPYC)."]}}